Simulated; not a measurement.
{"formula": "LaCuTe2", "space_group": "P2_1/c", "property": "orbital make-up of the electronic states", "method": {"name": "r²SCAN+rVV10, with Löwdin's projections of the states", "program": "our DFT code", "known_error": "In our tests on 61 crystals, our DFT code and VASP agreed within 0.05 eV on a centre and 1 point on a share nine times in ten, but another choice of orbitals often changes a share by 10 to 60% of itself, and typically moves a centre by 0.1 eV, or by 0.3 for an early metal's d and 0.7 for a metal's p."}, "notes": ["Our DFT code projects the states on free atoms' orbitals, made orthogonal by Löwdin's method, and our own script averages over energy, so counts and shares are approximate.", "A shell's centre is the mean energy of the middle 80% of its filled states, over all its element's atoms, and its marks are the means around their 10% and 90% points. Its count includes its share of the bonds, so a formally empty shell has one too.", "Energies are from the valence-band top, and states are counted down to −12 eV, or −17 for La 5d, Te 5s and Te 5p. A shell may have gaps between its marks, so its centre is a mean and needn't be a level. Weight in a distant band can pull a mark far out, and the centre too.", "The shares of the highest filled and the lowest empty state are means over any states that are degenerate with them. Those within 0.3 eV can differ, since a flatter band nearby can outweigh that state.", "The rest of the states lies in shells that aren't named, such as most elements' outer s, or in no orbital, as between the atoms. Most metals' empty p shells aren't projected on, so their neighbours' counts and shares take in part of that weight.", "The d shell of La is wide enough to take in part of the neighbours' states, so its weight in the filled states can be too high.", "The f shell of La is empty in the free atom, so its count is mixed in from other states, and its weight in the filled states depends much on the projection.", "r²SCAN puts the empty f levels of La too low, so their share of the lowest empty states can be too high.", "These states are calculated without spin–orbit coupling, which would split Te 5p, and could mix or swap the make-up of the band edges.", "The remaining notes are on the crystal's structure and ground state.", "r²SCAN+rVV10 puts Cu's and Ag's filled d levels too high, so such a compound's gap is typically 0.6 to 1.1 eV too narrow, and can close.", "With spin–orbit coupling a gap in r²SCAN+rVV10 is usually too narrow, so it needn't be nearer the real one than the gap without."], "structure": {"cell": {"a": 7.117, "b": 7.858, "c": 8.67, "beta": 108.22}, "sites": [["La", "4e", 0.2224, 0.2056, 0.0545], ["Cu", "4e", 0.2535, 0.7469, 0.3244], ["Te", "4e", 0.0089, 0.004, 0.2811], ["Te", "4e", 0.4386, 0.6911, 0.6214]], "relaxed_in": "r²SCAN+rVV10", "starting_structure": "a calculated one from the Alexandria database"}, "values": {"filled_shells": {"La 5d": {"electrons_per_atom": 1.9, "centre_eV": null, "lower_mark_eV": null, "upper_mark_eV": -1.1}, "La 4f": {"electrons_per_atom": 0.2, "centre_eV": -1.67, "lower_mark_eV": -4.4, "upper_mark_eV": -0.4}, "Cu 3d": {"electrons_per_atom": 9.8, "centre_eV": -2.49, "lower_mark_eV": -3.7, "upper_mark_eV": -1.3}, "Te 5s": {"electrons_per_atom": 1.7, "centre_eV": -11.33, "lower_mark_eV": -11.8, "upper_mark_eV": -9.7}, "Te 5p": {"electrons_per_atom": 4.6, "centre_eV": -2.94, "lower_mark_eV": -4.7, "upper_mark_eV": -0.9}}, "shares_within_0.3_eV_of_the_valence_band_top_percent": {"Te 5p": 60, "Cu 3d": 25, "La 5d": 6, "La 4f": 5, "the rest": 3}, "shares_within_0.3_eV_of_the_conduction_band_bottom_percent": {"La 5d": 71, "Te 5p": 9, "La 4f": 6, "Cu 3d": 5, "Te 5s": 1, "the rest": 8}, "shares_of_the_highest_filled_state_percent": {"Te 5p": 62, "Cu 3d": 21, "La 4f": 7, "La 5d": 6, "the rest": 3}, "shares_of_the_lowest_empty_state_percent": {"La 5d": 78, "Cu 3d": 5, "Te 5p": 4, "La 4f": 3, "Te 5s": 1, "the rest": 9}}, "ground_state": {"method": "r²SCAN+rVV10", "program": "our DFT code", "energy_above_hull_meV_per_atom": 102, "magnetic_order": "none"}, "notes_on_the_results": {"notes": ["Part of La 5d lies far down, among the s bands, which pull its lower mark down to −9.4 eV, and can pull its centre too, which comes out at −3.27 eV, so neither is given as a value.", "The remaining notes are on the crystal's structure and ground state.", "Another structure of this formula, one built by analogy with a form of LaCuSe₂, in space group P2_1/c too but with its atoms arranged differently, lies 56 meV per atom below the crystal."]}, "run_times": {"this_property": ["Our DFT code, r²SCAN+rVV10 single point with density of states (16 atoms, 80 k-points, 392-point k-mesh for the density of states): 78 s on 16 vCPUs (AMD EPYC)."]}}